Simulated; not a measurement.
{"formula": "Be2CoCl6", "space_group": "C2/c", "property": "band gap", "method": {"name": "HSE06, without phonons or spin–orbit coupling", "program": "dft", "known_error": "In our tests on 44 magnetic insulators of 3d metals, HSE06 missed the measured gap, mostly an edge of absorption, by 0.7 eV on average, and was usually too wide."}, "notes": ["Excitations within a partly filled d shell can absorb light far below this gap.", "Coordinates of k are in the reciprocal axes of the conventional cell.", "The remaining notes are on the crystal's structure and ground state.", "r²SCAN+U can choose the wrong magnetic order, or give one to a crystal that really has none."], "structure": {"cell": {"a": 12.386, "b": 12.6, "c": 5.792, "beta": 114.19}, "sites": [["Be", "8f", 0.2207, 0.0774, 0.3277], ["Co", "4e", 0, 0.2875, 0.25], ["Cl", "8f", 0.1071, 0.3926, 0.5915], ["Cl", "8f", 0.1196, 0.1958, 0.1069], ["Cl", "8f", 0.1806, 0.0639, 0.6335]], "relaxed_in": "r²SCAN+U (U = 2.3 eV on Co)", "starting_structure": "a calculated one from the Alexandria database"}, "values": {"band_gap_eV": 4.64, "gap_type": "indirect, but nearly direct", "valence_top_at": "zone-boundary point k = (0, 0, 0.5)", "conduction_bottom_at": "zone-boundary point k = (1, 0, −0.5)", "least_direct_gap_eV": 4.66, "least_direct_gap_at": "zone-boundary point k = (0, 0, 0.5)", "sizes_of_the_largest_moments_within_atomic_spheres_μB": {"Co": 2.62}}, "ground_state": {"method": "r²SCAN+U", "program": "dft", "energy_above_hull_meV_per_atom": 32, "band_gap_eV": 3.56, "magnetic_order": "antiferromagnetic"}, "run_times": {"this_property": ["HSE06 single point with band energies (18 atoms, 18 k-points, bands at 5 k-points, spin-polarised): 92 s on 16 vCPUs (Intel Xeon)."]}}